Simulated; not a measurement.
{"film": "amorphous In–Al–Zn oxide (In:Al:Zn = 3:1:2)", "defect": "one added H", "series": "Added H atoms in amorphous In–Al–Zn oxide (In:Al:Zn = 3:1:2), from site to site", "method": "Plane-wave PAW DFT in our DFT code, at the one k-point (¼, ¼, ¼) and at the film's own fixed lattice. r²SCAN found the structures, with the middle of a smooth cutoff at 330 eV in the searches and then at 540 eV. HSE06, DD-PBE0 and HISS are single points at those structures, at 510 eV. DD-PBE0 has 1/ε∞ = 0.274 of exact exchange, by the film's calculated ε∞, and HISS is a double range-separated hybrid. An even number of electrons was relaxed without spin, and then tested for a lower magnetic state in r²SCAN, but in the hybrids only at saddles with a narrow gap. \"HSE06, relaxed\" is no single point, but has each structure converged again in HSE06. At each charge DFT relaxed starting structures about the site, and for a full shell that stayed there a learned potential proposed more. The lowest form at the site was taken, which needn't be the lowest in the cell. Where hops were searched, it then settled, step by step, into any lower minimum that it reaches with its electrons kept, either over less than 0.2 eV or, if that minimum is no hop away, by a way no higher than its lowest hop. Values are for the settled form unless they say otherwise. H was searched throughout one sphere, of radius 3.5 Å about an O, so its forms lie at different places. At +1 it's a hydroxyl. At −1 it was searched as H⁻ on metal, and separately as a hydroxyl beside two electrons that metals trap within 4.2 Å of the H, and a level takes the lower of those in each method unless it says otherwise. That second search mostly began by drawing two metals together as the O between them made way, or by making room for a lone pair on any Sn, Sb or Ge. It had no learned potential, hops or settling, so how fast its form arises is unknown, and charge 0 wasn't started from it. A hop moves an O or H by over 1.5 Å to another site, or changes what an H is bonded to. It keeps any trapped electrons at every minimum and saddle on its way, and in r²SCAN has a barrier back of at least 0.15 eV. Its barrier is r²SCAN's highest saddle over the start, with no zero-point energy or correction for images. Where it has several, those within 0.1 eV of that one were tested too, and some lower ones, as where its prefactor is large. Its rate adds the waiting time over any of them that lengthens the wait by a quarter or more in some method. An untested one may still be the slowest. A rate is along that one way, and counts no time in any minimum but the start. A hop's end may fall further. A single hop may be undone, so these aren't the activation energies of diffusion. Climbing-image nudged elastic bands (NEBs) ran towards the likeliest neighbouring minima. A saddle was sought at each hump, and any that converged was relaxed down both sides, until saddles, or NEBs with no hump, joined the two ends, or a few rounds had run. The lowest hops found are given, with each sort of end in turn. Rates are from harmonic transition-state theory with quantum modes and no thermal expansion, times Skodje and Truhlar's tunnelling factor for a parabolic barrier. A prefactor is one saddle's rate divided by exp(−barrier/kT), so it includes the zero-point energy, which the barrier leaves out. Every method's rate has r²SCAN's prefactor, in which any other mode within 15 cm⁻¹ of zero counts as 15. The modes are the whole cell's, at the lower cutoff. Structures and charges are r²SCAN's. A metal counts as bonded to O and to H within 2.65 and 2.45 Å for In, 2.35 and 2.2 Å for Al and 2.5 and 2.25 Å for Zn. A bond to O is broken or made if it passes that by 0.15 Å on both sides. Coordinates are in Å from the O, the vacant site, the H or the middle of two H.", "film's_making": "The film is modelled by 6 cubic and periodic cells of 154 atoms, with no surface and no hydrogen of their own. They're fully oxidised (In at +3, Al at +3, Zn at +2), so no cation dopes them, and they have no carriers. A learned potential cooled each from a melt, at 30 K/ps from 1,900 to 700 K, at no pressure. Its cations began mixed at random, and cells so small can't show whether they would separate. r²SCAN relaxed the cells to zero pressure, though a cube keeps a shear stress, mostly of 1 to 2 GPa, and aged them: it put a vacancy (neutral, and +2) or a proton at each O, or a hydride beside each metal atom, relaxed, undid that and relaxed again, and kept forms that were over 0.04 eV lower with no O–O or metal–metal bond. A wider search can still find lower ones. A sputtered or ALD film isn't made so, and its structure may differ.", "known_errors": "A random sample of defects was repeated, across some tens of amorphous oxides of In or Sn with various other cations. At the same structures, 55 r²SCAN barriers differed in VASP by 0.04 eV (root mean square; 5% of their mean). Against the RPA at the same structures, 227 barriers differed by 14% of their mean in r²SCAN, 8% in HSE06, 7% in DD-PBE0 and 18% in HISS (root mean squares). On average r²SCAN's were 7% lower, and HISS's 7% higher. The following tests are of the same methods in amorphous In–Ga–Zn oxides, and not in this film. At 34 sites r²SCAN's search was repeated with twice the effort and another seed. Of their 50 lowest barriers, 37 stayed within 0.05 eV. The rest moved by a median of 24%, and three several-fold, mostly as the defect began in another form. At the full cutoff and with opposite finite differences, 12 hops' r²SCAN prefactors moved by 0.08 of a decade (root mean square; 20%), but the harmonic approximation itself wasn't tested. Converged again in cells eight times as large, in r²SCAN at the lower cutoff, 61 barriers moved by 0.10 eV (root mean square; 12% of their mean), and most where the defect rearranges the film widely. Nine more had saddles whose filled level lay over r²SCAN's conduction edge or within 0.3 eV of it, and at least four of those ionised. Even with their electrons kept at the defect, the nine fell by 25% on average (17% in HSE06 at those structures), and two by over 75%. ", "lab_check": "Nothing that this method gives for defects in this film has been checked against measurements. Against six measured amorphous oxides with Sn or Mg, HSE06's gaps were on average 31% too narrow, and HISS's and DD-PBE0's 12 and 15% off (root mean squares). What follows is of the same method in oxides of In, Ga and Zn alone. We found no measurement of single hops in a film, or of H⁻'s, so only H⁺'s long-range diffusion was tested. For H⁺ in crystalline In₂O₃, HSE06's diffusivity at 450 °C was 6 times the measured one, within our bar of 30 times, but its activation energy was 44% (0.21 eV) too high, which misses our bar of 25%. In amorphous InGaZnO₄, HSE06's diffusivity (a geometric mean of eight cells) was off from four measured ones by a factor of 12 (from the logarithms' root mean square), within the bar of 30, being about 12 times too low at 100 °C and 19 times too high at 400. Its activation energy was 54% (0.44 eV) over the slope through those four, which misses the bar of 25%, and the other methods' were 46 to 68% over. The search was widened after the first comparison, in which HSE06 had a factor of 14 and 61%. The four are from one study, by way of a later paper's figure, of films rich in H whose ratio we took to be 1:1:1, and don't lie on one line: deuterium's slope up to 200 °C is 0.89 eV, and H's from 300 °C is 1.29. In crystalline ZnO, where we set no bar as measured slopes disagree, HSE06's diffusivity at 300 °C was about 85 times two measured ones, which traps may lower. Models of films' anneals and transistors' drift that were built on like calculations have missed their tests against measurements.", "cell": {"atoms": "In33 Al11 Zn22 O88", "side_Å": 12.54, "film's_density_g/cm³": 5.88}, "site": "cell 2, site 101, an O that was chosen at random, apart from its cell's others", "charges": [{"charge": "+1", "start": {"hydrogen_is": "a hydroxyl", "hydrogen": [{"nearest_O_Å": 0.983, "next_O_Å": 2.06, "between_those_O_Å": 3.01, "nearest_O's_metals": "In at 2.25 Å (6 O), In at 2.26 Å (5 O), In at 2.26 Å (5 O)", "Bader_charge_e": 0.61}]}, "search": "16 relaxations at neighbouring places, 37 NEBs and 49 saddles", "hops": [{"hop": "the proton moves to another O", "saddles_on_the_way": 1, "H_moves_Å": [1.26], "film's_change": {"furthest_move": "In by 0.21 Å"}, "saddle": {"its_unstable_mode_moves_most": "H", "hydrogen": [{"nearest_O_Å": 1.253, "next_O_Å": 1.25, "between_those_O_Å": 2.47, "nearest_O's_metals": "Al at 1.98 Å (5 O), In at 2.22 Å (5 O), In at 2.23 Å (6 O), In at 2.65 Å (6 O)", "Bader_charge_e": 0.6}], "atoms_within_3.5_Å_of_the_moving_H_xyz": "H 0.00 0.00 0.00; O -0.67 -0.29 1.02; O 0.99 0.18 -0.74; In 1.81 -1.18 0.75; O -1.95 1.04 -0.71; Al -2.58 -0.06 0.61; O 1.91 0.71 1.79; In 1.76 2.08 0.03; In -0.01 1.08 2.65; O 0.65 -2.82 -0.15; Al -1.36 2.62 -0.15; In -0.81 -2.47 1.47; In 1.03 -0.14 -2.97; O -0.78 2.67 1.52; O -0.76 -1.29 -2.84; O 0.15 3.10 -0.92; O -2.72 -1.89 0.52; O 1.04 -2.06 2.60", "imaginary_wavenumber_cm⁻¹": 1224}, "end": {"hydrogen_is": "a hydroxyl", "hydrogen": [{"nearest_O_Å": 0.985, "next_O_Å": 2.02, "between_those_O_Å": 2.9, "nearest_O's_metals": "Al at 2.02 Å (5 O), In at 2.26 Å (6 O), In at 2.27 Å (5 O)", "Bader_charge_e": 0.61}]}, "end_over_the_start_eV": {"r²SCAN": 0.25, "HSE06": 0.22, "DD-PBE0": 0.21, "HISS": 0.19, "HSE06, relaxed": 0.22}, "barrier_eV": {"r²SCAN": 0.57, "HSE06": 0.59, "DD-PBE0": 0.61, "HISS": 0.68, "HSE06, relaxed": 0.6}, "barrier's_range_across_methods": {"eV": 0.11, "percent_of_their_mean": 18}, "zero-point_change_eV": -0.13, "rates": {"100 °C": {"prefactor_THz": 850.0, "log10_of_the_rate_per_second": {"r²SCAN": 7.3, "HSE06": 7.0, "DD-PBE0": 6.7, "HISS": 5.8, "HSE06, relaxed": 6.9}, "range_in_decades": 1.5, "H's_rate_over_D's": 6.2}, "250 °C": {"prefactor_THz": 180.0, "log10_of_the_rate_per_second": {"r²SCAN": 8.8, "HSE06": 8.6, "DD-PBE0": 8.4, "HISS": 7.7, "HSE06, relaxed": 8.5}, "range_in_decades": 1.1, "H's_rate_over_D's": 3.4}, "400 °C": {"prefactor_THz": 88.0, "log10_of_the_rate_per_second": {"r²SCAN": 9.7, "HSE06": 9.5, "DD-PBE0": 9.4, "HISS": 8.9, "HSE06, relaxed": 9.5}, "range_in_decades": 0.8, "H's_rate_over_D's": 2.6}}}, {"hop": "the proton moves to another O", "saddles_on_the_way": 4, "at_the_highest": "H turns on its O", "H_moves_Å": [3.53], "film's_change": {"furthest_move": "Zn by 1.14 Å", "move_over_0.5_Å": "1 Zn", "bonds_broken": "1 Zn–O", "bonds_made": "1 In–O and 2 Zn–O"}, "saddle": {"its_unstable_mode_moves_most": "H", "hydrogen": [{"nearest_O_Å": 0.967, "next_O_Å": 2.39, "between_those_O_Å": 3.35, "nearest_O's_metals": "In at 2.13 Å (5 O), In at 2.20 Å (6 O)", "Bader_charge_e": 0.54}], "atoms_within_3.5_Å_of_the_moving_H_xyz": "H 0.00 0.00 0.00; O 0.40 -0.87 -0.16; O -1.11 2.11 0.22; In -0.36 -1.11 -2.14; In 0.56 1.94 1.43; O 2.21 1.24 0.23; In 0.28 -1.85 1.81; O 0.58 0.12 2.67; O -1.64 0.54 -2.17; O -3.21 0.12 0.48; In -0.99 2.46 -1.89; Al -2.64 1.70 1.03; Al 2.37 1.77 -1.48; O -1.98 -1.21 2.39; O 2.24 0.34 -2.53; In 2.80 -1.39 -1.50; O -2.14 -2.15 -1.71", "imaginary_wavenumber_cm⁻¹": 224}, "end": {"hydrogen_is": "a hydroxyl", "hydrogen": [{"nearest_O_Å": 0.983, "next_O_Å": 2.05, "between_those_O_Å": 3.01, "nearest_O's_metals": "In at 2.18 Å (5 O), In at 2.31 Å (5 O), In at 2.40 Å (6 O)", "Bader_charge_e": 0.6}]}, "end_over_the_start_eV": {"r²SCAN": 0.23, "HSE06": 0.2, "DD-PBE0": 0.2, "HISS": 0.18, "HSE06, relaxed": 0.21}, "barrier_eV": {"r²SCAN": 0.82, "HSE06": 0.89, "DD-PBE0": 0.9, "HISS": 0.99, "HSE06, relaxed": 0.88}, "barrier's_range_across_methods": {"eV": 0.17, "percent_of_their_mean": 19}, "zero-point_change_eV": -0.07, "other_saddles_that_slow_it": [{"over_r²SCAN's_highest_eV": {"r²SCAN": -0.04, "HSE06": -0.12, "DD-PBE0": -0.13, "HISS": -0.19}, "imaginary_wavenumber_cm⁻¹": 1127, "zero-point_change_eV": -0.12, "prefactor_THz": {"100 °C": 63.0, "250 °C": 14.0, "400 °C": 7.1}}], "rates": {"100 °C": {"prefactor_THz": 260.0, "log10_of_the_rate_per_second": {"r²SCAN": 2.9, "HSE06": 2.4, "DD-PBE0": 2.2, "HISS": 1.0, "HSE06, relaxed": 2.5}, "range_in_decades": 1.9, "H's_rate_over_D's": 4.0}, "250 °C": {"prefactor_THz": 210.0, "log10_of_the_rate_per_second": {"r²SCAN": 5.5, "HSE06": 5.5, "DD-PBE0": 5.3, "HISS": 4.7, "HSE06, relaxed": 5.6}, "range_in_decades": 0.9, "H's_rate_over_D's": 3.0}, "400 °C": {"prefactor_THz": 190.0, "log10_of_the_rate_per_second": {"r²SCAN": 6.9, "HSE06": 7.0, "DD-PBE0": 6.9, "HISS": 6.5, "HSE06, relaxed": 7.1}, "range_in_decades": 0.5, "H's_rate_over_D's": 2.4}}, "notes": ["Its rates, and H's over D's (in r²SCAN), count the other saddle given too, while the barrier and the prefactor beside them are those of r²SCAN's highest alone. A height over it is from single points at both saddles, as the search left them, with spin tested only at a narrow gap. Relaxed HSE06 takes HSE06's."]}, {"hop": "the proton moves to another O", "saddles_on_the_way": 1, "H_moves_Å": [1.74], "film's_change": {"furthest_move": "O by 0.72 Å", "move_over_0.5_Å": "1 O", "bonds_broken": "1 In–O", "bonds_made": "1 Zn–O"}, "saddle": {"its_unstable_mode_moves_most": "H", "hydrogen": [{"nearest_O_Å": 1.237, "next_O_Å": 1.25, "between_those_O_Å": 2.42, "nearest_O's_metals": "In at 2.18 Å (5 O), In at 2.21 Å (5 O), In at 2.30 Å (5 O)", "Bader_charge_e": 0.6}], "atoms_within_3.5_Å_of_the_moving_H_xyz": "H 0.00 0.00 0.00; O 0.70 1.00 -0.19; O -0.21 -1.16 0.40; In 1.30 -0.16 1.70; In 0.47 0.83 -2.35; O -1.36 -0.29 -2.15; In -0.87 -2.22 -1.32; O -1.55 0.69 2.22; In -1.45 -1.41 2.23; O 1.98 -0.69 -2.34; O -2.56 1.92 0.14; In 1.17 2.95 0.73; O 1.24 1.72 2.53; O 2.89 -1.23 1.10", "imaginary_wavenumber_cm⁻¹": 1152}, "end": {"hydrogen_is": "a hydroxyl", "hydrogen": [{"nearest_O_Å": 0.976, "next_O_Å": 2.2, "between_those_O_Å": 2.8, "nearest_O's_metals": "In at 2.19 Å (5 O), In at 2.25 Å (5 O), In at 2.29 Å (6 O)", "Bader_charge_e": 0.59}]}, "end_over_the_start_eV": {"r²SCAN": 0.5, "HSE06": 0.4, "DD-PBE0": 0.39, "HISS": 0.31, "HSE06, relaxed": 0.41}, "barrier_eV": {"r²SCAN": 0.97, "HSE06": 0.91, "DD-PBE0": 0.92, "HISS": 0.91, "HSE06, relaxed": 0.92}, "barrier's_range_across_methods": {"eV": 0.06, "percent_of_their_mean": 6}, "zero-point_change_eV": -0.11, "rates": {"100 °C": {"prefactor_THz": 320.0, "log10_of_the_rate_per_second": {"r²SCAN": 1.4, "HSE06": 2.2, "DD-PBE0": 2.1, "HISS": 2.2, "HSE06, relaxed": 2.1}, "range_in_decades": 0.8, "H's_rate_over_D's": 6.4}, "250 °C": {"prefactor_THz": 75.0, "log10_of_the_rate_per_second": {"r²SCAN": 4.5, "HSE06": 5.1, "DD-PBE0": 5.0, "HISS": 5.1, "HSE06, relaxed": 5.0}, "range_in_decades": 0.6, "H's_rate_over_D's": 3.4}, "400 °C": {"prefactor_THz": 38.0, "log10_of_the_rate_per_second": {"r²SCAN": 6.3, "HSE06": 6.8, "DD-PBE0": 6.7, "HISS": 6.8, "HSE06, relaxed": 6.7}, "range_in_decades": 0.4, "H's_rate_over_D's": 2.6}}}]}, {"charge": "−1", "start": {"hydrogen_is": "H on metal", "hydrogen": [{"nearest_O_Å": 2.458, "its_metals": "In at 1.80 Å (4 O), In at 2.13 Å (5 O)", "Bader_charge_e": -0.43}]}, "search": "22 relaxations at neighbouring places, 22 NEBs and 28 saddles", "hops": [{"hop": "from H on metal to a hydroxyl", "saddles_on_the_way": 1, "H_moves_Å": [1.71], "film's_change": {"furthest_move": "O by 0.29 Å"}, "saddle": {"its_unstable_mode_moves_most": "H", "hydrogen": [{"nearest_O_Å": 1.357, "next_O_Å": 2.79, "between_those_O_Å": 3.38, "nearest_O's_metals": "Al at 1.82 Å (5 O), In at 2.17 Å (5 O), In at 2.26 Å (5 O)", "its_metals": "In at 1.87 Å (4 O)", "Bader_charge_e": 0.03}], "atoms_within_3.5_Å_of_the_moving_H_xyz": "H 0.00 0.00 0.00; O 0.78 -0.32 1.07; In -1.28 -0.26 -1.34; In 0.91 1.82 1.43; In -0.08 -2.41 0.95; Al 2.48 -0.75 0.60; O -0.83 -2.49 -0.96; O -1.75 -1.46 1.79; In -1.86 0.52 2.29; O 2.78 1.22 0.55; O 0.78 2.98 -0.42; O 2.89 -0.81 -1.13; O 2.01 -2.56 0.62; In 1.51 -0.90 -2.82; O -1.79 1.72 -2.29; O 1.49 1.25 -2.80; O -0.01 0.98 3.34", "imaginary_wavenumber_cm⁻¹": 1041}, "end": {"hydrogen_is": "a hydroxyl", "hydrogen": [{"nearest_O_Å": 1.011, "next_O_Å": 2.83, "between_those_O_Å": 3.32, "nearest_O's_metals": "Al at 1.85 Å (5 O), In at 2.26 Å (5 O), In at 2.33 Å (5 O)", "Bader_charge_e": 0.44}], "trapped_electrons": {"of_the_highest_filled_level": "In with 4 O has 19% (and gains 0.77 e)"}}, "end_over_the_start_eV": {"r²SCAN": 0.56, "HSE06": 0.54, "DD-PBE0": 0.59, "HISS": 0.8}, "barrier_eV": {"r²SCAN": 0.83, "HSE06": 0.86, "DD-PBE0": 0.89, "HISS": 1.03, "HSE06, relaxed": 0.86}, "barrier's_range_across_methods": {"eV": 0.2, "percent_of_their_mean": 22}, "zero-point_change_eV": -0.08, "rates": {"100 °C": {"prefactor_THz": 720.0, "log10_of_the_rate_per_second": {"HSE06": 3.3, "DD-PBE0": 2.8, "HISS": 0.9, "HSE06, relaxed": 3.3}, "range_in_decades": 2.4, "H's_rate_over_D's": 2.7}, "250 °C": {"prefactor_THz": 320.0, "log10_of_the_rate_per_second": {"HSE06": 6.3, "DD-PBE0": 5.9, "HISS": 4.6, "HSE06, relaxed": 6.3}, "range_in_decades": 1.7, "H's_rate_over_D's": 1.9}, "400 °C": {"prefactor_THz": 230.0, "log10_of_the_rate_per_second": {"HSE06": 8.0, "DD-PBE0": 7.7, "HISS": 6.6, "HSE06, relaxed": 7.9}, "range_in_decades": 1.3, "H's_rate_over_D's": 1.7}}, "notes": ["At the saddle, in r²SCAN, the highest filled level lies over the conduction edge or within 0.3 eV of it, so in a larger cell the band may take its electrons.", "At the end, in r²SCAN and HSE06, the highest filled level lies over the conduction edge or within 0.3 eV of it, so in a larger cell the band may take its electrons.", "At the end, relaxing in HSE06 led to another structure, with a move of 0.8 Å, so that has no value."]}, {"hop": "H moves among the metals", "saddles_on_the_way": 1, "H_moves_Å": [2.57], "film's_change": {"furthest_move": "O by 1.56 Å", "move_over_0.5_Å": "3 O and 1 In", "bonds_broken": "2 In–O, 1 Al–O and 1 Zn–O", "bonds_made": "2 In–O"}, "saddle": {"its_unstable_mode_moves_most": "O", "hydrogen": [{"nearest_O_Å": 2.232, "its_metals": "In at 1.78 Å (5 O), In at 1.94 Å (5 O)", "Bader_charge_e": -0.4}], "moving_O's_metals": "In at 2.11 Å (6 O), In at 2.24 Å (5 O), Al at 2.33 Å (5 O), In at 2.45 Å (6 O), In at 2.64 Å (5 O)", "atoms_within_3.5_Å_of_the_moving_O_xyz": "O 0.00 0.00 0.00; In 0.53 2.00 0.40; H 0.44 0.12 -2.18; In -0.34 -2.20 0.17; Al 2.24 -0.56 -0.28; In -1.91 0.59 1.41; In -1.30 -0.25 -2.28; O -2.00 -1.43 1.13; O 2.43 1.25 -0.11; O -0.12 1.18 2.52; O 1.71 -2.29 -0.20; O -1.04 -2.33 -1.78; O -1.82 2.66 0.92; O 2.79 -0.69 -1.98", "imaginary_wavenumber_cm⁻¹": 221}, "end": {"hydrogen_is": "H on metal", "hydrogen": [{"nearest_O_Å": 2.289, "its_metals": "In at 1.84 Å (5 O), In at 1.91 Å (5 O)", "Bader_charge_e": -0.45}]}, "end_over_the_start_eV": {"r²SCAN": 0.34, "HSE06": 0.25, "DD-PBE0": 0.23, "HISS": 0.16, "HSE06, relaxed": 0.23}, "barrier_eV": {"r²SCAN": 1.07, "HSE06": 1.09, "DD-PBE0": 1.1, "HISS": 1.16, "HSE06, relaxed": 1.07}, "barrier's_range_across_methods": {"eV": 0.09, "percent_of_their_mean": 9}, "zero-point_change_eV": -0.01, "rates": {"100 °C": {"prefactor_THz": 64.0, "log10_of_the_rate_per_second": {"r²SCAN": -0.6, "HSE06": -0.9, "DD-PBE0": -1.0, "HISS": -1.9, "HSE06, relaxed": -0.6}, "range_in_decades": 1.3, "H's_rate_over_D's": 0.8}, "250 °C": {"prefactor_THz": 71.0, "log10_of_the_rate_per_second": {"r²SCAN": 3.6, "HSE06": 3.4, "DD-PBE0": 3.3, "HISS": 2.7, "HSE06, relaxed": 3.6}, "range_in_decades": 0.9, "H's_rate_over_D's": 0.9}, "400 °C": {"prefactor_THz": 76.0, "log10_of_the_rate_per_second": {"r²SCAN": 5.9, "HSE06": 5.7, "DD-PBE0": 5.7, "HISS": 5.2, "HSE06, relaxed": 5.9}, "range_in_decades": 0.7, "H's_rate_over_D's": 0.9}}}]}], "note_on_the_runs": "A run of rough relaxations has up to four, with the time of all and the steps of the longest.", "run_times": ["rough r²SCAN relaxations of a search, in our DFT code, 10 runs (155 atoms): 167 to 1,402 s each on 4 vCPUs (AMD EPYC, Intel Xeon).", "rough r²SCAN bands, with their saddles and descents, in our DFT code, 59 runs (155 atoms): 117 to 6,534 s each on 4 vCPUs (AMD EPYC, Intel Xeon).", "r²SCAN saddle search and single point, in our DFT code, 5 runs (155 atoms): 212 to 330 s each on 8 vCPUs (AMD EPYC 9755, Intel Xeon).", "single points in HSE06, DD-PBE0, HISS, with the search for lower states, in our DFT code, 10 runs (155 atoms): 36 to 87 s each on one H100.", "HSE06 saddle search and single point, in our DFT code, 5 runs (155 atoms): 26 to 31 s each on one H100.", "r²SCAN relaxation and single point, in our DFT code, 5 runs (155 atoms): 189 to 331 s each on 8 vCPUs (AMD EPYC 9755, Intel Xeon).", "HSE06 relaxation and single point, in our DFT code, 5 runs (155 atoms): 21 to 24 s each on one H100.", "the whole cell's rough r²SCAN force constants, by finite differences, in our DFT code, 8 runs (155 atoms): 143 to 162 s each on one H100.", "single points in r²SCAN, HSE06, DD-PBE0, HISS, with the search for lower states, in our DFT code, 2 runs (155 atoms): 47 to 67 s each on one H100."]}